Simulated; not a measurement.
{"formula": "Er5Co4Si14", "space_group": "P2_1/c", "property": "relaxed structure and formation energy", "method": {"name": "r²SCAN", "program": "our DFT code", "known_error": "On magnetic metals in our tests, it missed measured formation enthalpies by 0.08 eV per atom and volumes by 2% on average. Its competing phases and elements may have used any of our builds. Put on one zero, their energies agreed within 0.13 meV per atom in nine of ten, but about one magnetic run in fifty ended in another state."}, "notes": ["A learned potential took the relaxation's first steps, and DFT finished it. No distortion of lower symmetry was looked for, except any that an order of spins or orbitals brings, so the crystal may be unstable against one.", "The hull is built from a list of measured and predicted phases of these elements, in the same method. Most of those were relaxed by a learned potential and then loosely by DFT, which in a few left the potential's cell as it was.", "The states at the Fermi level are averaged over about 0.1 eV.", "A label such as Er1 counts that element's sites, in the structure's order.", "The formation energy is relative to hcp Er (taken without spin, though weak 5d moments would lower that metal by about 20 meV per atom in r²SCAN with 4f frozen), ferromagnetic fcc Co (lower in r²SCAN than its usual form) and diamond Si.", "Our list of phases has no other structure of this formula, so none was compared.", "Er is calculated as trivalent, with its 4f electrons held in the core, so their moment and levels are left out. Its PAW file is pslibrary's, regenerated with an added f projector that was set by agreement with VASP.", "Holding 4f in the core leaves false steps in formation energy from one lanthanide to the next. The energy above the hull mostly cancels these steps. r²SCAN puts the magnetic metals Cr, Fe and Co too low in energy beside many of their compounds, so one that has been made can seem unstable, most of all where that element is among its competing phases. In our tests, the formation energies of CoSb, Co₂P, Zr₂Co, HfCo₂, FeGe, FeSi and Cr₃Si lay about 0.1 to 0.2 eV per atom above measured ones, but those of Pt's alloys with Cr or Fe (CrPt₃, FePt, FePt₃ and Fe₃Pt) lay about as far below. A frozen 4f shell overstates the lanthanides' contraction.", "r²SCAN can give a metal moments that are too large, or that the real one lacks, and can choose the wrong order."], "caution": "Some of these results are doubtful; see the notes after them.", "structure": {"cell": {"a": 12.331, "b": 7.755, "c": 7.686, "beta": 98.72}, "sites": [["Er", "2a", 0, 0, 0], ["Er", "4e", 0.3635, 0.2476, 0.3419], ["Er", "4e", 0.3638, 0.7491, 0.3391], ["Co", "4e", -0.0003, 0.1277, 0.6286], ["Co", "4e", 0.2483, -0.0002, 0.0601], ["Si", "4e", 0, 0.1638, 0.3364], ["Si", "4e", 0.1763, 0.2261, 0.5495], ["Si", "4e", 0.1764, 0.7259, 0.0373], ["Si", "4e", 0.1766, 0.0059, 0.7683], ["Si", "4e", 0.1769, 0.506, 0.8175], ["Si", "4e", 0.4388, 0.0003, 0.1077], ["Si", "4e", 0.4442, 0.0004, 0.614]], "relaxed_in": "r²SCAN", "before_relaxation": {"source": "a measured one from the Crystallography Open Database", "space_group": "P2_1/c", "cell": {"a": 12.337, "b": 7.799, "c": 7.714, "beta": 98.89}, "sites": [["Er", "2a", 0, 0, 0], ["Er", "4e", 0.3647, 0.2481, 0.3424], ["Er", "4e", 0.365, 0.749, 0.3398], ["Co", "4e", 0, 0.1265, 0.6294], ["Co", "4e", 0.2494, 0, 0.0613], ["Si", "4e", 0.0009, 0.1644, 0.3365], ["Si", "4e", 0.1774, 0.224, 0.5488], ["Si", "4e", 0.1781, 0.7237, 0.0382], ["Si", "4e", 0.1786, 0.0058, 0.7694], ["Si", "4e", 0.1791, 0.505, 0.8204], ["Si", "4e", 0.4404, 0.0001, 0.1084], ["Si", "4e", 0.4407, 0.0005, 0.6111]]}}, "values": {"formation_energy_eV_per_atom": -0.637, "energy_above_hull_meV_per_atom": 0, "band_gap_eV": 0.0, "states_at_fermi_level_per_eV_per_atom": 0.29, "unenhanced_sommerfeld_coefficient_mJ_per_K2_per_mol_of_atoms": 0.68, "density_g_per_cm3": 6.7, "volume_Å3_per_atom": 15.79, "magnetic_order_without_4f_moments": "ferromagnetic", "kind_of_order_is_decided_in_this_method": false, "net_moment_without_4f_moments_μB_per_formula_unit": 1.34, "dimensions_of_bonding": 3, "is_polar": false, "nearest_neighbours_Å": {"Co–Si": 2.26, "Si–Si": 2.39, "Er–Si": 2.87}, "neighbours": {"Er1": "12 Si at 2.88 to 3.02 Å and 6 Co (2 at 3.02, 2 at 3.03 and 2 at 3.05 Å)", "Er2 and Er3": "10 Si at 2.87 to 3.11 Å and 2 Co at 3.06 to 3.08 Å", "Co1": "7 Si at 2.26 to 2.47 Å, 1 Co at 2.80 Å and 2 Er at 3.02 and 3.05 Å", "Co2": "5 Si (2 at 2.28, 2 at 2.30 and 1 at 2.32 Å) and 5 Er (1 at 3.03, 2 at 3.06 and 2 at 3.08 Å)", "Si1": "3 Co (1 at 2.26, 1 at 2.27 and 1 at 2.28 Å), 4 Si (2 at 2.56 and 2 at 2.57 Å) and 2 Er at 2.88 and 2.89 Å", "Si2, Si3, Si4 and Si5": "2 Co at 2.28 to 2.47 Å, 3 Si at 2.40 to 2.57 Å and 3 Er at 2.96 to 3.03 Å [2 more Si at 2.99 to 3.00 Å]", "Si6": "1 Co at 2.32 Å, 2 Si at 2.39 and 2.40 Å and 6 Er (4 at 2.88, 1 at 3.08 and 1 at 3.11 Å)", "Si7": "2 Si at 2.39 Å (109° apart) and 6 Er at 2.87 to 3.04 Å"}, "shortest_distances_of_other_pairs_Å": {"Er–Er": 3.83}, "lowest_mixture_of_other_formulas": [{"formula": "ErCoSi3", "space_group": "Cmmm", "share_of_atoms": 0.87, "formation_energy_eV_per_atom": -0.626, "structure_is_from": "the Materials Project"}, {"formula": "Er10Si17", "space_group": "Imm2", "share_of_atoms": 0.117, "formation_energy_eV_per_atom": -0.702, "structure_is_by_analogy": true}, {"formula": "Si", "share_of_atoms": 0.013}], "energy_above_that_mixture_meV_per_atom": -10}, "measured": ["Measured at an unlisted temperature: a = 12.337 Å, b = 7.799 Å, c = 7.714 Å and β = 98.89° (Chemistry of Materials, 2005; COD 4000561). The relaxed volume is 0.9% smaller. In the measured cell, the relaxed fractional coordinates put every atom within 0.05 Å of its measured place.", "Measured: volume 15.94 Å³/atom (diffraction)."], "notes_on_the_results": {"notes": ["The relaxed crystal is itself among the listed phases, one from the Materials Project, and the Materials Project or the COD lists a sample in its space group.", "The magnetic order is undecided, since the lowest states are too close to rank with confidence."]}, "run_times": {"relaxation_and_ground_state": ["The learned potential PET-OMat, first guess at the structure, which DFT may not use (46 atoms): 8 s on 4 vCPUs (Intel Xeon).", "Our DFT code, r²SCAN single point, 14 runs: from 12 s (46 atoms, 18 k-points, spin-polarised) to 5.2 min (92 atoms, 70 k-points, spin-polarised) on 16 vCPUs (AMD EPYC), summing to 19 min.", "Our DFT code, r²SCAN relaxation, 4 runs (spin-polarised): from 82 s (46 atoms, 120 k-points, 4 steps) to 2.8 min (92 atoms, 70 k-points, 4 steps) on 16 vCPUs (AMD EPYC), summing to 7.7 min.", "Our DFT code, r²SCAN single point, 6 runs (spin-polarised, light settings): from 3.6 min (92 atoms, 30 k-points) to 24 min (92 atoms, 32 k-points) on 16 vCPUs (AMD EPYC), summing to 61 min.", "Our DFT code, r²SCAN single point with band energies (46 atoms, 140 k-points, bands at 134 k-points, spin-polarised): 3.5 min on 16 vCPUs (AMD EPYC).", "Together these used 24 vCPU-hours."]}}